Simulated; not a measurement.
{"formula": "Nb4N5", "space_group": "I4/m", "property": "dilute substitutional solute", "of": {"solute": "Al"}, "method": {"name": "r²SCAN supercell, relaxed in a fixed cell and corrected for its strain", "program": "dft", "known_error": "In pure non-magnetic metals, plain r²SCAN missed 22 measured heats of solution by 0.13 eV on average and up to 0.5, 32 changes of volume by 0.6 Å³ and up to 3.8, with transition metals' the worst, and 18 bindings with a vacancy by 0.07 eV and up to 0.2, and all three heats at saturation were 0.3 to 0.7 eV too high; no compound was checked."}, "notes": ["One atom of Al took the place of one of Nb or N in a supercell of 72 atoms that repeats every 9.7 Å, and the atoms were relaxed in the fixed cell. Each of three unlike sites was calculated.", "An element's sites are numbered in the order in which the structure lists them."], "structure": {"cell": {"a": 6.879, "c": 4.28}, "sites": [["Nb", "8h", 0.1051, 0.2837, 0], ["N", "2a", 0, 0, 0], ["N", "8h", 0.1921, 0.5927, 0]], "relaxed_in": "r²SCAN", "starting_structure": "a measured one from the Crystallography Open Database"}, "values": {"replaces": "Nb", "heat_of_solution_from_its_element_eV": -2.11, "chemical_potential_of_the_replaced_atom_for_that_heat_from_its_element_eV": -2.73, "heat_of_solution_at_saturation_eV": 1.07, "change_of_volume_Å3_per_solute_atom": -3.3}, "ground_state": {"method": "r²SCAN", "program": "dft", "energy_above_hull_meV_per_atom": 26, "magnetic_order": "none"}, "notes_on_the_results": {"notes": ["Its heat of solution on Nb is −2.11 eV, counted from fcc Al (space group Fm-3m), so dissolving it gives off heat. By these energies the host lies above a mixture of other phases, and so can't grow in equilibrium. The conditions that those would set stand in for its growth, with a chemical potential, counted from the element at 0 K, of −2.73 eV for Nb. Those conditions are richer in its gas than 1 bar at 1000 K, so that limit isn't kept here. The heat would be 1.80 eV on N2 and 3.04 eV on N1. At saturation the heat on Nb is 1.07 eV, with chemical potentials, counted from the elements at 0 K, of −3.18 eV for Al and −2.73 eV for Nb, in equilibrium with solid Nb₅N₆ from the Materials Project, solid Nb₃N₅ from the Materials Project and solid AlN from the Materials Project. The higher the heat at saturation, the less dissolves. The host lies 26 meV per atom above its competing phases of other formulas, and is taken as level with them for the chemical potentials, which is a convention: setting them by the host and some of those phases could move a heat by many times that much.", "With the Al on Nb, relaxing moves the nearest atoms: 6 N by 0.10 Å inwards on average. The Al ends 0.11 Å off the site, and as nearest neighbours has 6 N at 2.04 to 2.08 Å. By the cell's stress and the host's bulk modulus, each atom of Al would shrink the crystal by 3.3 Å³, or 30% of a mean atom's volume. This state has no moments, and no run started with one on the solute.", "On N2 the Al would change the volume by +1.9 Å³, ends 2.23 Å off the site, and has 5 N at 2.03 to 2.11 Å. On N1 it would change the volume by +5.8 Å³, ends 2.04 Å off the site, and has 5 N at 2.04 to 2.08 Å.", "No site between the atoms was calculated. Each cell was relaxed again after the Al had been pushed 0.3 Å off its place, so that no symmetry could hold it. That lowered the cell's energy by 4.17 eV for the lone Al on N1, and the results above are for that form. A lower form may still have been missed. Zero-point motion and the entropy of vibrations are left out."]}, "run_times": {"this_property": ["Choice of a supercell: 3 s on 16 vCPUs (AMD EPYC).", "r²SCAN single point (9 atoms, 1,600 k-points): 28 s on 16 vCPUs (Intel Xeon).", "r²SCAN single point, 10 runs: from 27 s (9 atoms, 1,600 k-points) to 4.2 min (72 atoms, 200 k-points) on 16 vCPUs (AMD EPYC), summing to 16 min.", "r²SCAN relaxation in a fixed cell, 10 runs (72 atoms, 3×3×3 k-mesh): from 17 s (5 steps) to 4.2 min (22 steps) on 16 vCPUs (AMD EPYC), summing to 14 min.", "Together these used 8.1 vCPU-hours.", "Its runs, timed or not, include those on the perfect crystal, but not any shared ones behind its elements' energies and its competing phases."]}}